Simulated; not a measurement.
{"formula": "Y5AsS4", "space_group": "Immm", "property": "plasma frequency and Fermi velocity", "method": {"name": "r²SCAN", "program": "The DFT code and BoltzTraP2 26.3.1", "known_error": "In our tests on 28 metals, its plasma frequencies missed the measured ones by 13% in the median and were mostly too high, most of all in the magnets Fe and FeSn, at 1.7 and 2.6 times the measured."}, "notes": ["BoltzTraP2 interpolated the bands from 2886 irreducible k-points. The sums over the Fermi surface are at 300 K, without spin–orbit coupling. The plasma frequency is Drude's, unscreened. All electrons are taken to have one mean free path λ, which isn't calculated. Correlations that make electrons heavier are left out."], "structure": {"cell": {"a": 3.97, "b": 5.586, "c": 19.679}, "sites": [["Y", "2a", 0, 0, 0], ["Y", "4i", 0, 0, 0.2004], ["Y", "4i", 0, 0, 0.3975], ["As", "2d", 0.5, 0, 0.5], ["S", "4j", 0.5, 0, 0.101], ["S", "4j", 0.5, 0, 0.2985]], "relaxed_in": "r²SCAN", "starting_structure": "a calculated one from the Alexandria database"}, "values": {"plasma_frequency_eV": 5.6, "rms_fermi_velocity_1e5_m_per_s": 7.98, "resistivity_times_mean_free_path_1e-16_ohm_m2": 13.1, "lowest_plasma_frequency_eV": 5.05, "highest_plasma_frequency_eV": 6.16, "resistivity_times_mean_free_path_along_best_axis_1e-16_ohm_m2": 11.2, "resistivity_times_mean_free_path_along_worst_axis_1e-16_ohm_m2": 15.8}, "ground_state": {"method": "r²SCAN", "program": "dft", "energy_above_hull_meV_per_atom": 3, "magnetic_order": "none"}, "notes_on_the_results": {"notes": ["The plasma frequency is 6.16 eV along b, 5.54 along a and 5.05 along c, with a root mean square of 5.60. On their own k-mesh, these sums have 0.41 states per eV and atom at the Fermi level.", "The resistivity times λ is 11.2 × 10⁻¹⁶ Ω m² along b, 13.1 along a and 15.8 along c, with a harmonic mean of 13.1."]}, "run_times": {"this_property": ["r²SCAN single point with band energies, 10 runs (10 atoms, 240 k-points): from 8 s (bands at 65 k-points) to 39 s (bands at 1,443 k-points) on 16 vCPUs (AMD EPYC), summing to 3.9 min.", "BoltzTraP2, band interpolation and Boltzmann transport, 5 runs (10 atoms): from 6 s (6 bands, 65 irreducible k-points) to 46 s (7 bands, 2,886 irreducible k-points) on 4 vCPUs (AMD EPYC), summing to 81 s.", "Together these used 68 vCPU-minutes."]}}